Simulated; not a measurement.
{"formula": "Zr2Nb2Rh", "space_group": "I4/mmm", "property": "optical response and colour of a metal", "method": {"name": "r²SCAN", "program": "dft", "known_error": "In our tests on 21 metals, its reflectance near 633 nm missed the measured one by 4 percentage points in the median, but by 19 to 28 in copper, TiN and AuAl₂, and in an earlier test by 38 in VN."}, "notes": ["The spectrum is that of independent particles, without local fields or spin–orbit coupling. The free electrons' damping isn't calculated, but taken as 0.1 eV. The transitions between bands are smeared by 0.1 eV, and their lifetimes, which would smooth peaks and dips, are left out.", "A reflectance is a flat surface's at normal incidence, and the colour is that of its mirror reflection in daylight. They and ε are means over polarisations. The film is free-standing and has that mean ε, and the sunlight is AM1.5G. The sphere is far smaller than the wavelength, and a value for a range is a mean over photon energy.", "The lowest plasmon is taken as the first energy at which ε₁ rises through zero with an ε₂ under 2, or under 5 if that zero is sharp. The strongest peak of energy loss can lie far higher. Over 8 eV ε₁ often grazes zero, so the plasmon can be many eV wide, and another zero could have counted. Its energy hasn't been tested against measurement."], "values": {"unscreened_plasma_energy_of_free_electrons_eV": 4.61, "least_unscreened_plasma_energy_over_polarisations_eV": 3.06, "polarisation_of_plasmon_and_onset": "across c", "lowest_plasmon_eV": 10.98, "interband_onset_eV": null, "reflectance_percent": {"450 nm": 58, "550 nm": 59, "633 nm": 63, "650 nm": 63}, "permittivity_at_633_nm": {"ε1": -6.2, "ε2": 27}, "interband_ε2": {"0.5 eV": 89, "0.75 eV": 72, "1 eV": 54, "1.25 eV": 43, "1.5 eV": 36, "2 eV": 26, "3 eV": 17, "5 eV": 13}, "plasmonic_quality_−ε1/ε2_at_633_nm": 0.23, "colour_CIELAB": {"L*": 82, "a*": 1, "b*": 2, "C*": 3}, "sunlight_absorbed_by_an_opaque_piece_percent": 35, "daylight_through_a_10_nm_film_percent": 18, "width_of_hyperbolic_range_eV": 0.0, "absorption_of_a_small_sphere_in_water_um2_per_um3": {"400 to 700 nm": 13, "700 to 1350 nm": 3.6}, "mean_interband_ε2_from_800_to_2500_nm": 57}, "structure": {"cell": {"a": 3.336, "c": 16.777}, "sites": [["Zr", "4e", 0, 0, 0.4032], ["Nb", "4e", 0, 0, 0.2054], ["Rh", "2a", 0, 0, 0]], "relaxed_in": "r²SCAN", "starting_structure": "a calculated one from the Alexandria database"}, "ground_state": {"method": "r²SCAN", "program": "dft", "energy_above_hull_meV_per_atom": 0, "magnetic_order": "none"}, "notes_on_the_results": {"notes": ["The free electrons' plasma energy is 4.61 eV (5.2 across c and 3.1 along c). The plasmon is given for light polarised across c, where the crystal conducts best. That polarisation's ε₁ first rises through zero at 3.85 eV, but with an ε₂ of 13 that is too damped to count as a plasmon. The lowest zero that is sharp, or has little loss, is the plasmon at 10.98 eV.", "Up to 8 eV, the mean ε₂ of the transitions between bands has a local peak of 18 at 4.3 eV. For light polarised across c, the ε₂ of the transitions between bands is already over 1 at 0.3 eV, the lowest energy that is looked at, so no onset is given. A clear window, in which it stays under 1 just above the plasmon, is looked for only where the plasmon lies under 5 eV.", "At 633 nm, depending on the polarisation, it reflects 62% across c and 64% along c, a contrast of 2 points.", "The absorption of a small sphere of it in water has no strong, clear peak between 0.5 and 5 eV, but rises to 41 μm² per μm³ by 5 eV. The sphere's plasmon needs ε₁ near −3.5 and a small ε₂.", "From 0.3 eV, the lowest energy that is looked at, to 0.75 eV, ε₁ is negative for one polarisation and positive for another, and that is the widest of several such stretches. But to count as hyperbolic it has to be larger in size than ε₂ in both, and no such range is 0.05 eV wide. Within that stretch it comes nearest at 0.45 eV, where ε is −117 + 125i across c and 43 + 103i along c."]}, "run_times": {"this_property": ["r²SCAN single point with independent-particle optics (5 atoms, 675 k-points, 53 empty bands): 5.8 min on 4 vCPUs (AMD EPYC)."]}}